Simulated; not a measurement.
{"material": "amorphous SiO₂/largely crystalline HfO₂ with an oxide layer of In, at 10.9×10¹⁴ cations/cm²", "family": "thinner and thicker dipole layers between amorphous silica and largely crystalline hafnia", "design": {"dopant": "In", "codopant": null, "share": 50, "cations": 12}, "added_cations_1e14_per_cm2": {"In": 10.88}, "method": "Learned potentials made this structure. NEP89 quenched the two films, and PET-MAD relaxed them, and then, with every mass set to 25 u, melted the middle of the stack at 5000 K, held it at 3200 K for 4.5 ps, cooled it to 1400 K in 9 ps and then to 100 K, and relaxed it. r²SCAN at 500 eV (PAW, Γ point, dipole correction) then relaxed it for up to 12 steps, towards 0.12 eV/Å. Atoms tagged 0 stayed where the potentials put them, and those tagged 2 moved as one body. The undoped stacks' and crystalline oxides' values were calculated beforehand in the DFT code, with the same PAW files. A threshold shift is the vacuum step of a blank, which is the same stack with a layer of HfO₂, less this stack's. The blank's layer has as many cations as this one. What HSE06 adds to the blank is taken from a blank with eight. No cell was tested for whether bonds still join the silica to the hafnia.", "check_against_measurements": "At this dose the method failed its check. With La, Al and Y, mean shifts from the blank were 0.37 V off, where predicting no shift gives 0.29, though the three came out in the measured order. From the stack with no layer, which wasn't the check's zero, they were 0.20 V off. The measured values were interpolated or scaled from other doses, and the other elements and quantities are unchecked at this one. No measured shift was compared for In.", "limits": "There is no silicon channel, gate metal or fixed charge, and the layer was put at the interface by hand. The potentials have no explicit long-range electrostatics. PET-MAD's energies favour large dipoles more than r²SCAN's do, so it probably exaggerates differences between layers. The slab's free faces can set its gap. The melt's height is fixed by an assumed volume for each oxide, which the added thickness mostly repeats.", "note": "This is one small glass. Its step scatters from glass to glass by 0.6 to 1.2 V, depending on the layer, so only the mean of many is a prediction. A state's shares are as the DFT code divides it among the atoms, and another division would give other shares.", "zero_of_the_shifts": "The blank only adds HfO₂ to HfO₂, which should shift nothing, yet its vacuum step lies 0.41 ± 0.05 V from that of the stack with no layer, for an unknown cause. So the zero of these shifts is unsure by about that much, and those from the blank were mostly more negative than the measured ones. This layer's mean shift is negative from the blank and positive from the stack with no layer, so the calculation doesn't show which way it moves a threshold.", "threshold_shift_of_all_cells_V": {"mean": -0.212, "standard_error": 0.07, "cells": 126, "mean_from_the_stack_with_no_layer": 0.197}, "r2SCAN": {"vacuum_step_hafnia_less_silica_eV": -0.519, "slab_gap_eV": 2.245, "highest_filled_state_shares": {"Si": 0.0, "O": 0.95, "Hf": 0.05, "In": 0.0}, "lowest_empty_state_shares": {"Si": 0.03, "O": 0.56, "Hf": 0.02, "In": 0.39}, "threshold_shift_V": -0.934, "largest_force_left_eV_per_angstrom": 0.103, "dopants": {"In": {"effective_coordination_number": 4.57, "oxygen_bond_angstrom": 2.118, "share_of_its_oxygens_on_Si": 0.34, "share_of_its_oxygens_on_Hf": 0.47}}, "Si_O_Si_bridges": 43, "oxygens_on_one_Si": 10, "O_O_bonds": 0}, "structure_from_the_learned_potentials": {"cell_angstrom": [10.5, 10.5, 30.0], "elements": "Si O Si O O O O O O Si O O Si O O O Si O O O Si O O O Si O O O O O Si O Si Si Si Si Si Si O O O O O Si Si O O O Si O O Si O Si Si O O Si O Si O O O O Si O O O O O Si O O O O Hf O O O O Hf O O Hf O Hf Hf O O O O O Hf O Hf O Hf O Hf Hf Hf O Hf O Hf O Hf O Hf O O Hf O O Hf O Hf O O O O O O Hf Hf Hf Hf O O O O Hf O O O O O O O O O Hf O O O O In In O O In O O In O O O O In O O In O O O In O O In In In O In In", "tags": "110101100111101110000000111110101111000111001001001010011001101110010001122221121222121211112112111212122211222112112211121112211222222211112212111111111111111111111111111111", "positions_angstrom": [[1.571, 0.95, 14.974], [0.182, 1.753, 11.403], [9.562, 9.841, 6.367], [10.096, 6.656, 11.233], [8.583, 8.67, 5.759], [4.551, 4.147, 14.576], [9.744, 8.102, 14.387], [3.155, 3.699, 7.922], [9.185, 4.072, 5.662], [3.69, 5.561, 11.406], [1.909, 0.305, 9.821], [10.415, 9.132, 11.995], [7.547, 7.798, 9.603], [2.905, 9.26, 7.655], [3.714, 8.88, 10.112], [5.678, 2.788, 9.969], [2.404, 9.318, 9.286], [1.441, 1.63, 7.358], [7.373, 2.01, 5.842], [2.531, 6.176, 7.372], [7.741, 3.559, 6.293], [5.068, 5.57, 7.652], [2.299, 7.861, 5.432], [6.284, 1.317, 8.113], [10.011, 9.485, 13.515], [1.283, 2.951, 9.617], [8.932, 8.598, 9.933], [4.741, 4.294, 11.722], [8.465, 2.388, 12.701], [8.574, 0.166, 7.384], [8.384, 1.445, 14.076], [7.752, 3.458, 7.949], [4.842, 8.446, 11.215], [7.006, 2.446, 9.054], [4.646, 2.716, 11.227], [9.233, 2.561, 11.246], [7.122, 0.737, 6.857], [2.515, 6.272, 5.754], [0.587, 4.054, 7.378], [8.642, 10.389, 13.634], [5.315, 1.962, 12.499], [3.426, 5.522, 9.794], [2.121, 0.061, 5.454], [1.067, 1.28, 5.789], [8.787, 5.673, 11.248], [4.037, 5.784, 5.278], [10.129, 0.573, 5.454], [1.126, 8.366, 9.729], [3.575, 5.255, 8.206], [0.416, 9.106, 6.879], [9.331, 4.157, 10.989], [7.108, 8.424, 6.458], [1.075, 0.578, 16.537], [5.492, 5.781, 6.091], [1.964, 9.177, 6.329], [6.277, 8.366, 10.429], [4.893, 9.44, 12.457], [1.657, 3.068, 8.094], [7.347, 8.009, 8.017], [1.625, 1.705, 10.573], [7.81, 6.232, 10.048], [6.373, 9.893, 6.299], [4.462, 6.938, 11.743], [3.109, 2.15, 11.173], [10.31, 8.184, 10.686], [0.985, 2.749, 5.08], [1.237, 5.369, 5.206], [8.213, 2.006, 10.085], [6.233, 7.219, 5.825], [6.572, 4.59, 5.765], [0.334, 4.105, 5.777], [7.939, 5.652, 12.648], [4.219, 1.781, 17.494], [2.423, 8.19, 23.1], [0.66, 3.257, 24.915], [4.172, 7.076, 23.386], [5.918, 5.67, 22.901], [0.637, 1.533, 21.221], [6.144, 1.351, 19.168], [7.676, 0.45, 24.852], [5.985, 0.125, 20.758], [4.168, 3.261, 24.913], [0.667, 0.448, 24.858], [4.166, 1.826, 23.388], [7.661, 6.826, 21.237], [0.672, 7.074, 23.393], [9.424, 5.34, 20.791], [7.664, 3.259, 24.911], [5.74, 10.347, 15.752], [7.706, 2.736, 17.452], [0.717, 9.454, 21.113], [2.465, 3.722, 19.323], [9.415, 4.409, 24.488], [7.76, 1.533, 21.221], [5.936, 5.399, 20.746], [2.411, 0.413, 22.903], [9.514, 0.12, 20.832], [7.239, 4.45, 15.172], [7.695, 2.795, 19.584], [2.414, 4.408, 24.488], [2.414, 0.068, 20.801], [5.916, 2.941, 23.093], [0.701, 7.929, 19.571], [4.165, 5.7, 24.854], [0.662, 1.823, 23.386], [4.179, 8.509, 24.915], [7.765, 8.056, 19.552], [0.713, 6.751, 21.254], [5.917, 4.41, 24.482], [7.672, 8.509, 24.913], [5.923, 8.193, 23.091], [4.267, 8.077, 19.503], [0.68, 4.22, 20.959], [9.415, 5.669, 22.907], [2.438, 5.285, 20.813], [2.416, 5.254, 12.332], [9.425, 9.662, 24.484], [9.426, 8.191, 23.099], [4.211, 4.29, 20.973], [4.2, 1.565, 21.074], [7.722, 9.511, 21.006], [0.677, 8.506, 24.92], [6.002, 6.738, 19.175], [4.305, 2.786, 19.37], [0.645, 2.731, 19.44], [7.668, 1.825, 23.382], [5.925, 9.658, 24.483], [9.563, 9.178, 19.367], [4.236, 9.526, 20.972], [5.92, 0.416, 22.901], [7.663, 5.702, 24.86], [7.672, 7.076, 23.387], [4.169, 0.45, 24.856], [2.413, 2.937, 23.103], [9.421, 0.416, 22.896], [2.409, 5.665, 22.905], [0.64, 3.508, 17.432], [9.577, 1.227, 19.036], [4.104, 6.804, 21.151], [5.983, 9.194, 19.218], [0.666, 5.698, 24.865], [2.424, 9.659, 24.488], [7.666, 4.295, 21.073], [9.414, 2.944, 23.095], [9.415, 6.681, 19.287], [6.327, 6.996, 15.572], [0.487, 7.11, 15.818], [5.475, 5.18, 16.168], [3.124, 0.382, 15.047], [0.584, 8.369, 17.386], [9.293, 3.624, 16.417], [1.593, 2.478, 14.461], [0.732, 10.384, 14.056], [3.016, 0.022, 17.358], [8.007, 8.96, 17.427], [9.389, 1.884, 15.235], [6.011, 3.878, 19.309], [2.037, 5.749, 15.57], [2.221, 4.886, 17.487], [2.425, 9.055, 19.335], [4.073, 8.643, 17.45], [6.185, 1.53, 16.847], [2.191, 1.163, 19.127], [2.191, 6.405, 19.067], [4.239, 4.619, 17.615], [2.533, 4.27, 14.123], [6.835, 1.736, 14.553], [9.387, 3.849, 19.31], [8.08, 6.376, 14.586], [6.058, 8.643, 16.8], [4.924, 0.331, 13.903], [9.571, 5.615, 15.794], [6.287, 3.603, 13.529], [9.81, 10.126, 17.441]]}, "structure_after_r2SCAN": {"cell_angstrom": [10.5, 10.5, 30.0], "elements": "Si O Si O O O O O O Si O O Si O O O Si O O O Si O O O Si O O O O O Si O Si Si Si Si Si Si O O O O O Si Si O O O Si O O Si O Si Si O O Si O Si O O O O Si O O O O O Si O O O O Hf O O O O Hf O O Hf O Hf Hf O O O O O Hf O Hf O Hf O Hf Hf Hf O Hf O Hf O Hf O Hf O O Hf O O Hf O Hf O O O O O O Hf Hf Hf Hf O O O O Hf O O O O O O O O O Hf O O O O In In O O In O O In O O O O In O O In O O O In O O In In In O In In", "tags": "110101100111101110000000111110101111000111001001001010011001101110010001122221121222121211112112111212122211222112112211121112211222222211112212111111111111111111111111111111", "positions_angstrom": [[2.035, 1.051, 14.758], [0.312, 1.715, 11.334], [9.562, 9.841, 6.367], [10.272, 6.667, 11.162], [8.583, 8.67, 5.759], [5.046, 4.36, 14.438], [10.175, 8.219, 14.255], [3.155, 3.699, 7.922], [9.185, 4.072, 5.662], [3.794, 5.681, 11.348], [2.075, 0.322, 9.812], [10.653, 9.192, 11.847], [7.731, 7.814, 9.56], [2.905, 9.26, 7.655], [3.966, 8.991, 10.02], [5.768, 2.867, 9.932], [2.581, 9.345, 9.284], [1.441, 1.63, 7.358], [7.373, 2.01, 5.842], [2.531, 6.176, 7.372], [7.741, 3.559, 6.293], [5.068, 5.57, 7.652], [2.299, 7.861, 5.432], [6.284, 1.317, 8.113], [10.397, 9.601, 13.382], [1.393, 2.96, 9.634], [9.155, 8.58, 9.794], [4.813, 4.402, 11.622], [8.716, 2.539, 12.568], [8.574, 0.166, 7.384], [8.798, 1.583, 13.938], [7.752, 3.458, 7.949], [5.062, 8.534, 11.153], [7.053, 2.434, 9.042], [4.778, 2.817, 11.223], [9.414, 2.577, 11.084], [7.122, 0.737, 6.857], [2.515, 6.272, 5.754], [0.587, 4.054, 7.378], [9.049, 10.528, 13.505], [5.574, 2.137, 12.459], [3.427, 5.604, 9.763], [2.121, 0.061, 5.454], [1.067, 1.28, 5.789], [9.003, 5.641, 11.083], [4.037, 5.784, 5.278], [10.129, 0.573, 5.454], [1.362, 8.329, 9.703], [3.575, 5.255, 8.206], [0.416, 9.106, 6.879], [9.551, 4.152, 10.724], [7.108, 8.424, 6.458], [1.583, 0.746, 16.324], [5.492, 5.781, 6.091], [1.964, 9.177, 6.329], [6.536, 8.405, 10.458], [5.14, 9.555, 12.364], [1.657, 3.068, 8.094], [7.347, 8.009, 8.017], [1.793, 1.714, 10.574], [8.006, 6.24, 9.934], [6.373, 9.893, 6.299], [4.614, 7.039, 11.635], [3.264, 2.181, 11.176], [10.513, 8.186, 10.6], [0.985, 2.749, 5.08], [1.237, 5.369, 5.206], [8.302, 1.985, 10.023], [6.233, 7.219, 5.825], [6.572, 4.59, 5.765], [0.334, 4.105, 5.777], [8.18, 5.548, 12.497], [4.848, 1.934, 17.246], [3.147, 8.387, 22.816], [1.384, 3.453, 24.631], [4.896, 7.273, 23.103], [6.642, 5.866, 22.617], [1.345, 1.73, 20.949], [6.819, 1.557, 18.914], [8.4, 0.646, 24.568], [6.661, 0.314, 20.491], [4.892, 3.457, 24.63], [1.39, 0.644, 24.574], [4.89, 2.022, 23.105], [8.367, 7.015, 20.941], [1.396, 7.27, 23.11], [10.124, 5.542, 20.505], [8.388, 3.456, 24.627], [6.259, 10.455, 15.585], [8.382, 2.834, 17.217], [1.413, 9.651, 20.827], [3.137, 3.901, 19.101], [10.138, 4.606, 24.204], [8.468, 1.722, 20.949], [6.652, 5.597, 20.458], [3.134, 0.61, 22.62], [10.2, 0.315, 20.566], [7.766, 4.546, 15.039], [8.403, 2.982, 19.321], [3.138, 4.605, 24.205], [3.107, 0.288, 20.527], [6.64, 3.138, 22.81], [1.396, 8.145, 19.304], [4.888, 5.897, 24.571], [1.386, 2.019, 23.102], [4.902, 8.705, 24.631], [8.453, 8.252, 19.274], [1.427, 6.948, 20.971], [6.641, 4.607, 24.199], [8.396, 8.706, 24.629], [6.646, 8.39, 22.808], [4.939, 8.271, 19.242], [1.357, 4.415, 20.687], [10.139, 5.866, 22.624], [3.137, 5.471, 20.563], [2.567, 5.426, 12.338], [10.149, 9.858, 24.2], [10.149, 8.388, 22.816], [4.931, 4.488, 20.684], [4.884, 1.762, 20.789], [8.41, 9.703, 20.72], [1.401, 8.702, 24.637], [6.705, 6.93, 18.859], [5.01, 3.023, 19.077], [1.328, 2.915, 19.185], [8.391, 2.022, 23.098], [6.649, 9.855, 24.2], [10.241, 9.383, 19.093], [4.916, 9.717, 20.704], [6.643, 0.613, 22.617], [8.387, 5.898, 24.577], [8.396, 7.273, 23.104], [4.892, 0.646, 24.573], [3.137, 3.134, 22.819], [10.144, 0.612, 22.613], [3.132, 5.862, 22.621], [1.362, 3.659, 17.147], [10.244, 1.434, 18.789], [4.826, 6.991, 20.871], [6.657, 9.393, 18.943], [1.39, 5.895, 24.582], [3.147, 9.855, 24.205], [8.382, 4.484, 20.799], [10.138, 3.14, 22.811], [10.125, 6.888, 19.001], [6.917, 7.12, 15.357], [1.016, 7.24, 15.624], [6.08, 5.322, 16.028], [3.583, 0.479, 14.869], [1.233, 8.55, 17.125], [9.973, 3.728, 16.243], [2.068, 2.553, 14.177], [1.183, 10.466, 13.849], [3.616, 0.166, 17.121], [8.658, 9.093, 17.155], [9.893, 2.015, 15.006], [6.739, 4.093, 19.014], [2.625, 5.955, 15.407], [2.868, 5.118, 17.296], [3.115, 9.288, 19.043], [4.705, 8.763, 17.199], [6.807, 1.665, 16.634], [2.821, 1.347, 18.836], [2.91, 6.627, 18.828], [4.864, 4.751, 17.471], [3.005, 4.378, 14.052], [7.265, 1.883, 14.427], [10.077, 4.074, 18.983], [8.622, 6.419, 14.39], [6.692, 8.757, 16.585], [5.382, 0.453, 13.787], [10.199, 5.672, 15.479], [6.754, 3.768, 13.374], [10.399, 10.3, 17.177]]}, "run_times": ["melt and quench of 2 cells with the learned potential PET-MAD, 64 runs (174 atoms): 3,226 to 5,689 s each on 4 vCPUs (AMD EPYC, Intel Xeon).", "r²SCAN relaxation, 127 runs (174 atoms): 132 to 1,174 s each on 16 vCPUs (AMD EPYC, Intel Xeon).", "HSE06 single point, 4 runs (174 atoms): 539 to 1,012 s each on 16 vCPUs (AMD EPYC, Intel Xeon)."]}